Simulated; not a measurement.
{"property": "capture of carriers at a defect's level", "host": "β-Ga₂O₃", "formula": "Ga2O3", "space_group": "C2/m", "defect": "Al on a site of Ga next to Be on a site of Ga", "symbol": "Al_Ga–Be_Ga", "level": "(0/-1)", "lies_on": "site 1 of Ga's 2 kinds (4 O at a mean 1.84 Å in the crystal) and site 2 of Ga's 2 kinds (6 O at a mean 2.00 Å in the crystal)", "series": ["Capture at the levels of Al_Ga–Be_Ga in β-Ga₂O₃", "Capture at the (0/-1) level of Al_Ga in β-Ga₂O₃, alone and with a neighbouring defect", "Capture at the (0/-1) level of Be_Ga in β-Ga₂O₃, alone and with a neighbouring defect"], "method": "Every value is calculated by DFT, and not measured, in our plane-wave PAW DFT code. Each is under its method's name: the screened hybrid HSE06; DD-r²SCAN, which is r²SCAN with a share of 1/ε∞ = 0.265 of unscreened exact exchange; the middle-range hybrid HISS; or plain r²SCAN, whose gap is too narrow. The cell has 170 sites, on r²SCAN's lattice, with one mean-value k-point and smooth cutoffs centred on 510 eV (HSE06 and HISS) and 540 eV (DD-r²SCAN and r²SCAN). Each charge's start came from a search of many sites, shapes and spins in r²SCAN and HSE06, on an earlier build. HSE06 relaxed those starts. To find two states that a downhill path joins, one charge's structure is then given the other charge and relaxed. Each method relaxed both states at those spins, and followed each along the line through the minima, with closed shells kept unpolarised. Lower electronic states were searched for at both minima's structures, and not at the other points. The points take a looser SCF tolerance than the default, which moved a test's energy by under 0.2 meV. Where the carrier leaves its orbital on the defect, the difference of the two curves is extended as a straight line. Levels have Kumagai and Oba's correction (Phys. Rev. B 89, 195205), and count from that method's own band edges. The ions beyond the cell are added, as a second vibration that a point charge displaces, to the relaxation energies, Huang–Rhys factors, light, barriers and cross-sections. Cross-sections follow Alkauskas, Yan and Van de Walle (Phys. Rev. B 90, 075202), on each method's anharmonic curves. All take HSE06's electron–phonon coupling with the bands within 26 meV of the edge, uncorrected for the cell's charge, and a point charge's Sommerfeld factor at HSE06's harmonic mean mass. That analysis is by our own code. There is no spin–orbit coupling, dispersion term, vibrational entropy or narrowing of the gap by vibrations.", "lab_check": {"result": "This kind missed most of the marks that were set before it was compared with measurements. Only its levels passed. The figures are HSE06's, mostly for Si, Ge and GaN, and no gate oxide or silicon nitride was checked.", "levels": "Passed in HSE06 and DD-r²SCAN, and missed in the other two. 55 of 57 were found, and missed by 0.13 eV on average (10% of the gap), and by up to 0.67. DD-r²SCAN's missed by 0.13, HISS's by 0.18 and r²SCAN's by 0.28. Differences within a host missed by 0.14 eV, which is 90% of their mean size, though those over 0.2 eV had the right sign in 93% of pairs. The only three in oxides (Ga₂O₃ and ZnO) were all about 0.4 eV too shallow (34 to 71% of their depth). HSE06's gaps of GaN and AlN are 8% too narrow, and the other hybrids' 5 to 16% too wide. Oxides' gaps may be further off.", "relaxation_energies": "Missed. 20 were too large by 0.17 eV on average (53% of the measured mean), as an offset and not a factor, and the other hybrids' were larger still. In GaN about 0.07 eV of that comes from how the measured ones are defined. Changes within a host were good to 28%, and those over 0.1 eV had the right sign in 96% of pairs. Ten phonon energies were 37% too low, largely as they leave out the ions beyond the cell.", "light": "Missed. All 16 energies were too low, by 0.45 eV on average (17%; DD-r²SCAN's missed by 12% and HISS's by 11%) and by up to 1.3 in ZnO, though changes over 0.2 eV within a host all had the right sign. Ten widths in GaN were within 11% on average, but their order was unreliable.", "cross_sections": "Missed badly. 30 of 44 got a value. The 16 that release under three times their relaxation energy were off by a median factor of 10, and by up to 10⁵. The other 14 were off by a median factor of about 6,000, and by up to 10¹⁰ or more, nearly all too low, as were all 7 at attractive centres.", "barriers": "Missed. The cross-sections' own had a value for only 11, which missed by 0.02 eV on average, or as much as their size. Of the 16 classical barriers on the curves, 8 were under 0.1 eV, and the rest were 0.12 to 2.3 eV. So a high barrier or a small cross-section here doesn't show that the real capture is slow."}, "known_error": "A random sample, of 69 levels of 25 defects, was repeated in HSE06 in a cell about twice as large, at one k-point. In gaps over 2 eV the levels moved by 0.3% of the gap on average, the relaxation energies by 1.5% of their mean and the barriers by 5% of theirs. In narrower gaps those were 1.3%, 7% and 27%, the last mostly in a few cases. Cross-sections typically moved under twofold, but at worst by over 10⁵ (in Ge). By the later, fuller set of those repeats, about one in nine distances between the minima, and one in seven Huang–Rhys factors, moved by 10% or more. Searching 26 crossings in all coordinates changed their barriers by about 20% of their mean, and lowered 5 by over 0.1 eV. In a small cell, VASP's HSE06 repeated 172 sums of the two relaxation energies to 0.3% of their mean in the wider gaps, and to 0.5% in the narrower. In one more it ended in another electronic state, and was 55% higher. A barrier that rests on an extended curve is rough. Searching 61 defects again, with three times the random moves, found a lower state at 7 of their 183 stable charges (4%).", "definitions": "Q is the mass-weighted distance along the straight line from the higher charge's minimum (x = 0) to the lower's (x = 1). A charge's relaxation energy is its energy at the other's structure above its own minimum. Its phonon energy is from the cell's curvature along Q about that minimum, and its Huang–Rhys factor counts the phonons in its relaxation. A barrier on the curves is the least classical energy at which the two states meet, with the carrier at its band's edge. Tunnelling or a crossing off the line can make a real activation energy far lower, and a repulsive centre's field adds to it. Marcus's is (released − λ)²/4λ, for the mean relaxation energy λ, where the two are within twofold. A capture is inverted if it releases more than the final charge's relaxation energy. Light's energies are vertical ones, between the level and that band's edge. They're given where they lie in the gap and both charges keep the carrier on the defect, and don't show that it glows. A width is at half height, for a Gaussian. It takes one vibration along the line for all those in the cell, and so is narrower than they would give wherever soft and stiff ones both take part. A cross-section is for direct capture by many phonons alone, into one final structure, and is the coefficient over √(3kT/m), with the density-of-states mass. It leaves out capture through excited or hydrogen-like states, other vibrations, Auger capture and light, so a real one can be far larger. The carrier is taken to be in its band, though many oxides trap holes by themselves. A host's atom between the sites, with an empty site beside it, has sometimes just swung aside by about 1 Å, with its bonds whole. A small v is a vacancy.", "notes_with_values_in_HSE06_unless_they_name_another_method": ["In this host HSE06 traps a hole with no defect, about 0.24 eV from its band's edge. So a defect binds one only by as much as its level is deeper than that.", "Some of these results are doubtful; see the notes after them."], "band_gap_eV": {"HSE06": 4.21, "DD-r²SCAN": 5.54, "HISS": 5.39, "r²SCAN": 3.02}, "level_above_valence_band_eV": {"HSE06": 1.22, "DD-r²SCAN": 2.06, "HISS": 1.89, "r²SCAN": 0.41}, "distance_between_the_minima_u½Å": {"HSE06": 2.75, "DD-r²SCAN": 3.03, "HISS": 3.12, "r²SCAN": 2.13}, "longest_move_of_an_atom_Å": {"HSE06": 0.35, "DD-r²SCAN": 0.44, "HISS": 0.43, "r²SCAN": 0.24}, "part_of_each_relaxation_energy_from_ions_beyond_the_cell_eV": 0.3, "states": [{"charge": 0, "net_spin_μB": 1, "structure_in_HSE06": "One Al lies on a 6-fold site of Ga, with 6 O at 1.88 to 2.00 Å. One Be lies 0.34 Å from a 4-fold site of Ga, with 4 O at 1.59 to 2.03 Å. Those two atoms are 3.17 Å apart.", "relaxation_is_a_rough_one_from_an_extended_curve_in": "r²SCAN", "relaxation_energy_eV": {"HSE06": 1.15, "DD-r²SCAN": 1.58, "HISS": 1.74, "r²SCAN": 0.71}, "phonon_energy_meV": {"HSE06": 36, "DD-r²SCAN": 36, "HISS": 36, "r²SCAN": 30}, "Huang_Rhys_factor": {"HSE06": 28.0, "DD-r²SCAN": 39.0, "HISS": 44.0, "r²SCAN": 17.0}}, {"charge": -1, "net_spin_μB": 0, "structure_in_HSE06": "One Al lies on a 6-fold site of Ga, with 6 O at 1.88 to 2.00 Å. One Be lies on a 4-fold site of Ga, with 4 O at 1.64 to 1.87 Å. Those two atoms are 3.41 Å apart.", "relaxation_energy_eV": {"HSE06": 1.6, "DD-r²SCAN": 1.75, "HISS": 1.81, "r²SCAN": 1.19}, "phonon_energy_meV": {"HSE06": 43, "DD-r²SCAN": 44, "HISS": 43, "r²SCAN": 43}, "Huang_Rhys_factor": {"HSE06": 34.0, "DD-r²SCAN": 37.0, "HISS": 39.0, "r²SCAN": 24.0}}], "electron_capture": {"reaction": "Al_Ga–Be_Ga(0) + e⁻ → Al_Ga–Be_Ga(-1)", "centre": "neutral", "energy_released_eV": {"HSE06": 2.99, "DD-r²SCAN": 3.48, "HISS": 3.5, "r²SCAN": 2.61}, "Marcus's_barrier_eV": {"HSE06": 0.47, "DD-r²SCAN": 0.5, "HISS": 0.42, "r²SCAN": 0.73}, "emitted_light_eV": {"HSE06": 1.39, "DD-r²SCAN": 1.74, "HISS": 1.69, "r²SCAN": 1.42}, "its_width_at_0_K_eV": {"HSE06": 0.61, "DD-r²SCAN": 0.61, "HISS": 0.61, "r²SCAN": 0.61}, "absorbed_light_that_frees_the_carrier_eV": {"HSE06": 4.14, "DD-r²SCAN": 5.07, "HISS": 5.23}, "direct_multiphonon_cross_section_at_300_K_cm²": {"HSE06": 1.8e-20, "DD-r²SCAN": 1.4e-22, "HISS": 3.8e-22, "r²SCAN": 1.6e-20}, "its_range_among_the_hybrids_in_decades": 2.1, "in_HSE06": {"coupling_eV_per_u½Å": 0.011, "coupling_taken_at": "Al_Ga–Be_Ga(0)", "Sommerfeld_factor_at_300_K": 1.0, "coefficient_at_300_K_cm³_per_s": 4.1e-13, "cross_section_cm²": {"150 K": 3.3e-21, "450 K": 8.8e-20}, "its_activation_energy_near_300_K_eV": 0.09}}, "hole_capture": {"reaction": "Al_Ga–Be_Ga(-1) + h⁺ → Al_Ga–Be_Ga(0)", "centre": "attractive", "energy_released_eV": {"HSE06": 1.22, "DD-r²SCAN": 2.06, "HISS": 1.89, "r²SCAN": 0.41}, "barrier_rests_on_an_extended_curve_in": "HSE06, DD-r²SCAN, HISS and r²SCAN", "barrier_on_the_curves_eV": {"HSE06": 0.0, "DD-r²SCAN": 0.03, "HISS": 0.01, "r²SCAN": 0.03}, "Marcus's_barrier_eV": {"HSE06": 0.0, "DD-r²SCAN": 0.02, "HISS": 0.0, "r²SCAN": 0.08}, "emitted_light_eV": {"HSE06": 0.07, "DD-r²SCAN": 0.48, "HISS": 0.16}, "absorbed_light_that_frees_the_carrier_eV": {"HSE06": 2.82, "DD-r²SCAN": 3.81, "HISS": 3.7, "r²SCAN": 1.6}, "doubts_on_the_cross_section": "A value over 1.1e-14 cm² passes what s-wave scattering allows at 300 K, so it only shows that the capture is very fast.", "direct_multiphonon_cross_section_at_300_K_cm²": {"HSE06": 2.3e-12, "DD-r²SCAN": 1.1e-12, "HISS": 2.5e-12, "r²SCAN": 5.6e-13}, "its_range_among_the_hybrids_in_decades": 0.4, "in_HSE06": {"coupling_eV_per_u½Å": 0.051, "coupling_taken_at": "Al_Ga–Be_Ga(0)", "Sommerfeld_factor_at_300_K": 28.0, "coefficient_at_300_K_cm³_per_s": 1.4e-05, "cross_section_cm²": {"150 K": 5.2e-12, "450 K": 1.4e-12}, "its_activation_energy_near_300_K_eV": -0.03}}, "agreement_between_methods": {"the_level_lies": {"in the gap's lower half": "HSE06, DD-r²SCAN, HISS and r²SCAN"}, "the_lower_barrier_on_the_curves_is": {"the hole's": "HSE06, DD-r²SCAN, HISS and r²SCAN"}, "the_electron's_capture_is": {"inverted": "HSE06, DD-r²SCAN, HISS and r²SCAN"}, "the_hole's_capture_is": {"inverted": "HSE06, DD-r²SCAN and HISS", "not inverted": "r²SCAN"}, "range_of_λ_among_the_hybrids_as_percent_of_its_mean": 25}, "atoms_in_HSE06": {"orbital_that_takes_the_carrier": "By Löwdin's projections at x = 0.5 and one k-point, which can make like atoms differ, it has 76% on O9 (mostly p), and 2% on the half of the atoms that is furthest from the defect.", "bonds_and_near_distances_that_change_most_Å_from_0_to_-1": ["O9–Be1 2.026 → 1.678", "O3–Be1 1.644 → 1.866", "Ga2–O11 2.026 → 2.209", "O10–Ga1 2.024 → 2.202", "Ga2–O9 2.078 → 1.912", "O9–Ga1 2.076 → 1.912"], "columns": "atom | place at x = 0, in Å from the defect's middle | move to x = 1, in Å | moments at x = 0 and 1, in μB | Bader charges likewise", "nearest_atoms": ["Al1 | 0.78 -0.74 -1.16 | 0.00 0.01 0.03 | 0.00 0.00 | 2.59 2.59", "Be1 | -0.78 0.74 1.16 | -0.01 0.00 0.35 | 0.01 0.00 | 1.76 1.76", "O1 | -1.63 -0.60 1.20 | -0.02 -0.01 0.03 | 0.02 0.00 | -1.44 -1.44", "O2 | -1.61 2.11 1.19 | -0.02 0.02 0.03 | 0.02 0.00 | -1.44 -1.44", "O3 | 0.55 0.71 0.20 | 0.03 0.00 0.04 | 0.00 0.00 | -1.55 -1.51", "O4 | -1.07 -0.77 -1.55 | 0.00 -0.01 0.02 | 0.00 0.00 | -1.43 -1.43", "O5 | 1.11 0.70 -2.34 | -0.01 0.00 0.02 | 0.00 0.00 | -1.44 -1.45", "O6 | 1.12 -2.21 -2.34 | -0.01 0.00 0.01 | 0.00 0.00 | -1.44 -1.43", "O7 | 2.63 -0.75 -0.54 | 0.01 -0.02 0.00 | 0.00 0.00 | -1.43 -1.43", "O8 | 0.63 -2.22 0.17 | 0.00 -0.01 0.01 | 0.00 0.00 | -1.42 -1.43", "O9 | -0.32 0.75 3.14 | 0.01 0.00 -0.02 | 0.86 0.00 | -0.80 -1.45", "Ga1 | -0.60 -0.81 4.47 | 0.03 0.10 -0.15 | 0.01 0.00 | 2.04 2.03", "Ga2 | -0.60 2.32 4.47 | 0.03 -0.10 -0.15 | 0.01 0.00 | 2.04 2.03", "O10 | -0.74 -2.29 5.85 | 0.00 -0.01 -0.02 | 0.00 0.00 | -1.35 -1.35", "O11 | -0.75 3.80 5.85 | 0.01 0.02 -0.01 | 0.00 0.00 | -1.35 -1.35"]}, "curves_in_HSE06": {"columns": "x | Q in u½Å | the cell's energy in eV above its own minimum, of Al_Ga–Be_Ga(0) | of Al_Ga–Be_Ga(-1). Brackets mark a point that the curve leaves out, as one charge's electrons are changing their state there or before it, and a dash one that wasn't obtained.", "points": ["-1.41 | -3.88 | 2.619 | 6.697", "-1.06 | -2.91 | 1.416 | 4.946", "-0.71 | -1.94 | 0.612 | 3.485", "-0.35 | -0.97 | 0.148 | 2.270", "0.00 | 0.00 | 0.000 | 1.303", "0.25 | 0.69 | 0.071 | 0.767", "0.50 | 1.38 | 0.277 | 0.359", "0.75 | 2.07 | 0.581 | 0.095", "1.00 | 2.75 | (0.853) | 0.000", "1.31 | 3.60 | (1.133) | 0.170", "1.57 | 4.32 | (1.614) | 0.633", "1.82 | 5.01 | – | 1.439", "2.06 | 5.67 | – | 2.647"]}, "host_crystal": {"primitive_cell_Å": ["0.0000 3.0398 0.0000", "-1.3888 0.0000 5.6410", "6.1283 -1.5199 0.0022"], "supercell_matrix": [[-2, -2, -1], [-4, 1, 0], [1, -1, -2]], "nearest_image_Å": 12.6, "means_over_directions_in_r²SCAN": {"optical_permittivity": 3.78, "static_permittivity": 11.0, "mean_longitudinal_optical_phonon_meV": 80}, "masses_of_one_band_and_valley_in_HSE06": {"electron": {"density_of_states": 0.27, "harmonic_mean": 0.27}, "hole": {"density_of_states": 3.7, "harmonic_mean": 3.6}}}, "notes_on_the_results": {"notes_with_values_in_HSE06_unless_they_name_another_method": ["In HSE06 and DD-r²SCAN the carrier changes its orbital on the defect between the minima. The curves keep to one orbital, so barriers beyond that change are less sure."]}, "run_times": ["HSE06 relaxation and search for lower electronic states in our DFT code, 3 runs (170 atoms): 22 to 46 s each on one H100.", "HSE06 in our DFT code: both charges' relaxations, the points of both curves, and the searches for lower electronic states (170 atoms): 205 s on one H100.", "HSE06 relaxation of the perfect supercell, and band edges in the primitive cell, in our DFT code (170 atoms): 19 s on one H200.", "HSE06 electron–phonon couplings with the band edges in our DFT code (170 atoms): 166 s on one H100.", "DD-r²SCAN in our DFT code: both charges' relaxations, the points of both curves, and the searches for lower electronic states (170 atoms): 275 s on one H100.", "DD-r²SCAN relaxation of the perfect supercell, and band edges in the primitive cell, in our DFT code (170 atoms): 17 s on one H200.", "HISS in our DFT code: both charges' relaxations, the points of both curves, and the searches for lower electronic states (170 atoms): 255 s on one H100.", "HISS relaxation of the perfect supercell, and band edges in the primitive cell, in our DFT code (170 atoms): 51 s on one H200.", "r²SCAN in our DFT code: both charges' relaxations, the points of both curves, and the searches for lower electronic states (170 atoms): 1,015 s on 32 vCPUs (Intel Xeon 6975P-C).", "r²SCAN relaxation of the perfect supercell, and band edges in the primitive cell, in our DFT code (170 atoms): 20 s on 32 vCPUs (AMD EPYC)."]}